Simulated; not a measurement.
{"material": "amorphous SiO₂/largely crystalline HfO₂ with an oxide layer of 50% U and 50% Zr", "family": "dipole layers between amorphous silica and largely crystalline hafnia", "design": {"dopant": "U", "codopant": "Zr", "share": 50}, "added_cations_1e14_per_cm2": {"U": 3.63, "Zr": 3.63}, "method": "Learned potentials made this structure. NEP89 quenched the two films, and PET-MAD relaxed them, and then, with every mass set to 25 u, melted the middle of the stack at 5000 K, held it at 3200 K for 4.5 ps, cooled it to 1400 K in 9 ps and then to 100 K, and relaxed it. r²SCAN at 500 eV (PAW, Γ point, dipole correction) then relaxed it for up to 12 steps, towards 0.12 eV/Å. Atoms tagged 0 stayed where the potentials put them, and those tagged 2 moved as one body. The undoped stacks' and crystalline oxides' values were calculated beforehand in the DFT code, with the same PAW files. A threshold shift is the vacuum step of a blank, which is the same stack with a layer of HfO₂, less this stack's.", "check_against_measurements": "This method missed its check: for six elements, differences between mean shifts were 0.32 V off, where 0.25 was allowed and predicting no change gives 0.44. That supports a large change's direction, and not its size. The other quantities are unchecked. No measured shift was compared for U. No measured shift was compared for Zr.", "limits": "There is no silicon channel, gate metal or fixed charge, and the layer was put at the interface by hand. The potentials have no explicit long-range electrostatics. PET-MAD's energies favour large dipoles more than r²SCAN's do, so it probably exaggerates differences between layers. The slab's free faces can set its gap. The melt's height is fixed by an assumed volume for each oxide, which the added thickness mostly repeats.", "note": "This is one small glass. Its step scatters from glass to glass by 0.6 to 1.2 V, depending on the layer, so only the mean of many is a prediction. A state's shares are as the DFT code divides it among the atoms, and another division would give other shares.", "zero_of_the_shifts": "The blank only adds HfO₂ to HfO₂, which should shift nothing, yet its vacuum step lies 0.26 ± 0.05 V from that of the stack with no layer, for an unknown cause. So the zero of these shifts is unsure by about that much, and those from the blank were mostly more negative than the measured ones. This layer's mean shift is negative from the blank and positive from the stack with no layer, so the calculation doesn't show which way it moves a threshold.", "threshold_shift_of_all_cells_V": {"mean": -0.184, "standard_error": 0.067, "cells": 123, "mean_from_the_stack_with_no_layer": 0.084}, "r2SCAN": {"vacuum_step_hafnia_less_silica_eV": -1.904, "slab_gap_eV": 1.883, "highest_filled_state_shares": {"O": 0.78, "Si": 0.02, "Hf": 0.0, "U": 0.19, "Zr": 0.0}, "lowest_empty_state_shares": {"O": 0.08, "Si": 0.0, "Hf": 0.0, "U": 0.92, "Zr": 0.0}, "threshold_shift_V": 0.614, "largest_force_left_eV_per_angstrom": 0.206, "dopants": {"U": {"effective_coordination_number": 3.04, "oxygen_bond_angstrom": 1.895, "share_of_its_oxygens_on_Si": 0.2, "share_of_its_oxygens_on_Hf": 0.33}, "Zr": {"effective_coordination_number": 4.86, "oxygen_bond_angstrom": 2.052, "share_of_its_oxygens_on_Si": 0.26, "share_of_its_oxygens_on_Hf": 0.63}}, "Si_O_Si_bridges": 43, "oxygens_on_one_Si": 10, "O_O_bonds": 0}, "structure_from_the_learned_potentials": {"cell_angstrom": [10.5, 10.5, 30.0], "elements": "O O O Si O Si Si Si Si O O O Si O O Si O O Si O Si O O Si O Si O Si O Si O O O O O Si O O Si O Si O O O O O O Si O O O O O O O Si O Si Si Si Si O Si O O O O O Si O O O O Hf O Hf Hf O O O O O O O O O Hf Hf O O O Hf O Hf O O O O Hf O Hf O O O Hf O Hf Hf O O O O Hf Hf Hf O Hf Hf O Hf O O O Hf Hf Hf O O O Hf O Hf O O O O O O O O Hf O O O U O O Zr O U O O O O O O O Zr Zr O O O U O U Zr O O O O O O", "tags": "1010011110010111110000110000100011111101010100100001000111101011010101002212212212222111212111222221221121112122122111121111221212211121211112221111111111111111111111111111", "positions_angstrom": [[4.134, 7.895, 10.145], [8.64, 5.703, 7.594], [2.312, 9.831, 9.208], [5.654, 4.928, 6.784], [6.681, 10.021, 8.893], [6.009, 0.953, 9.162], [2.272, 1.999, 13.286], [4.23, 6.36, 10.684], [1.758, 4.899, 9.292], [6.353, 4.644, 8.23], [8.553, 8.902, 7.476], [1.94, 1.289, 14.705], [1.719, 0.686, 8.575], [6.654, 4.454, 12.528], [9.712, 8.344, 12.055], [8.46, 1.087, 10.724], [4.655, 0.861, 10.046], [5.766, 5.86, 10.517], [2.967, 1.622, 6.006], [2.766, 3.223, 5.695], [8.082, 9.222, 8.973], [2.188, 3.916, 8.064], [8.152, 7.871, 9.84], [0.603, 2.59, 10.843], [8.873, 7.211, 5.447], [7.969, 4.474, 8.441], [9.904, 9.843, 5.435], [2.728, 4.519, 6.648], [6.673, 3.473, 18.595], [0.227, 0.651, 5.976], [0.451, 7.987, 6.816], [4.494, 1.259, 5.512], [8.065, 4.534, 10.046], [8.984, 10.335, 9.803], [0.898, 4.114, 10.393], [2.675, 8.297, 9.489], [1.405, 1.629, 9.833], [8.175, 7.11, 14.358], [8.563, 2.838, 6.053], [1.661, 7.749, 10.643], [8.208, 5.837, 6.023], [7.12, 1.74, 10.052], [2.876, 1.287, 7.6], [4.678, 2.9, 11.69], [8.455, 3.114, 7.667], [5.592, 3.574, 5.919], [3.838, 6.086, 12.25], [9.53, 8.482, 6.262], [0.432, 0.506, 7.591], [6.58, 5.996, 5.976], [1.726, 0.815, 5.314], [0.595, 5.872, 12.813], [4.114, 5.325, 6.91], [0.811, 6.047, 8.602], [7.326, 1.817, 5.638], [8.31, 7.88, 11.473], [7.856, 3.69, 14.961], [4.541, 1.297, 11.613], [6.944, 10.156, 12.811], [1.43, 6.865, 7.35], [6.359, 8.905, 15.595], [1.761, 5.754, 6.199], [7.107, 5.224, 11.172], [3.18, 5.433, 9.861], [8.563, 4.352, 5.367], [8.074, 6.322, 11.875], [5.712, 1.647, 7.751], [5.356, 2.188, 15.049], [5.797, 2.002, 6.18], [9.543, 2.259, 10.751], [2.737, 7.598, 7.981], [9.898, 2.016, 5.672], [8.44, 3.055, 22.873], [9.914, 10.054, 24.258], [7.534, 8.442, 16.583], [9.916, 3.054, 24.258], [2.076, 8.304, 23.154], [9.966, 8.434, 19.89], [0.71, 4.802, 24.625], [3.19, 6.554, 22.87], [1.191, 4.401, 16.559], [5.91, 6.556, 22.676], [8.768, 1.305, 24.686], [3.517, 4.804, 24.684], [8.438, 6.557, 22.874], [3.959, 7.591, 17.775], [3.186, 6.99, 19.617], [4.602, 6.113, 16.265], [0.709, 8.305, 24.628], [1.76, 5.418, 20.405], [5.909, 10.054, 22.677], [3.054, 1.526, 19.417], [7.389, 9.994, 18.978], [0.747, 4.504, 18.622], [0.663, 3.053, 22.67], [5.958, 1.304, 24.633], [3.192, 3.054, 22.869], [8.769, 8.306, 24.686], [4.663, 3.053, 24.26], [2.136, 10.073, 18.94], [7.327, 1.305, 23.162], [3.516, 1.305, 24.683], [4.134, 3.978, 16.805], [7.217, 8.331, 21.11], [7.328, 4.805, 23.16], [6.703, 5.265, 16.746], [1.017, 6.422, 16.265], [6.08, 9.937, 20.488], [0.66, 10.053, 22.671], [4.576, 5.648, 19.814], [0.661, 6.555, 22.671], [8.77, 4.807, 24.685], [3.777, 9.696, 17.575], [7.325, 8.306, 23.163], [2.079, 4.802, 23.154], [1.978, 1.125, 21.045], [8.179, 5.059, 18.16], [0.781, 10.048, 20.408], [7.523, 1.679, 16.919], [4.66, 10.054, 24.261], [4.737, 8.191, 20.367], [9.792, 9.808, 17.26], [5.292, 9.839, 16.377], [2.295, 2.655, 16.322], [2.078, 1.304, 23.154], [9.914, 6.555, 24.257], [6.9, 1.298, 21.004], [5.958, 4.803, 24.63], [9.658, 5.398, 19.706], [4.661, 6.553, 24.26], [5.913, 3.053, 22.676], [6.137, 3.079, 20.544], [5.579, 7.513, 15.227], [5.376, 4.978, 14.694], [3.516, 8.304, 24.682], [1.87, 8.127, 20.945], [0.709, 1.305, 24.625], [0.567, 1.536, 16.721], [7.43, 6.782, 18.958], [7.056, 4.83, 21.039], [6.149, 6.65, 20.545], [3.188, 10.054, 22.87], [8.438, 10.055, 22.874], [5.957, 8.304, 24.635], [1.11, 7.591, 12.739], [3.113, 1.013, 12.323], [9.499, 5.938, 16.942], [9.415, 1.341, 17.859], [3.513, 1.331, 17.261], [0.592, 10.028, 15.421], [4.298, 2.771, 20.232], [9.707, 0.127, 14.501], [2.973, 3.339, 13.954], [8.134, 0.612, 12.241], [9.974, 0.802, 19.651], [9.523, 3.406, 18.208], [7.052, 8.756, 11.997], [8.466, 8.582, 18.282], [0.191, 6.745, 20.689], [0.997, 2.436, 12.404], [0.377, 7.798, 14.972], [2.832, 6.313, 15.463], [7.63, 5.442, 14.592], [5.576, 0.414, 12.462], [5.912, 2.805, 16.671], [4.528, 4.352, 13.021], [6.947, 9.788, 14.371], [4.662, 0.145, 19.24], [2.159, 9.362, 16.298], [1.61, 9.307, 13.211], [1.936, 2.948, 18.543], [1.432, 6.568, 18.247]]}, "structure_after_r2SCAN": {"cell_angstrom": [10.5, 10.5, 30.0], "elements": "O O O Si O Si Si Si Si O O O Si O O Si O O Si O Si O O Si O Si O Si O Si O O O O O Si O O Si O Si O O O O O O Si O O O O O O O Si O Si Si Si Si O Si O O O O O Si O O O O Hf O Hf Hf O O O O O O O O O Hf Hf O O O Hf O Hf O O O O Hf O Hf O O O Hf O Hf Hf O O O O Hf Hf Hf O Hf Hf O Hf O O O Hf Hf Hf O O O Hf O Hf O O O O O O O O Hf O O O U O O Zr O U O O O O O O O Zr Zr O O O U O U Zr O O O O O O", "tags": "1010011110010111110000110000100011111101010100100001000111101011010101002212212212222111212111222221221121112122122111121111221212211121211112221111111111111111111111111111", "positions_angstrom": [[4.133, 7.871, 10.182], [8.64, 5.703, 7.594], [2.298, 9.819, 9.219], [5.654, 4.928, 6.784], [6.681, 10.021, 8.893], [6.035, 0.967, 9.151], [2.348, 2.132, 13.238], [4.235, 6.328, 10.728], [1.789, 4.916, 9.281], [6.353, 4.644, 8.23], [8.553, 8.902, 7.476], [2.046, 1.389, 14.646], [1.719, 0.686, 8.575], [6.858, 4.392, 12.544], [9.777, 8.344, 12.072], [8.522, 1.135, 10.645], [4.696, 0.919, 10.056], [5.795, 5.849, 10.617], [2.967, 1.622, 6.006], [2.766, 3.223, 5.695], [8.082, 9.222, 8.973], [2.188, 3.916, 8.064], [8.163, 7.894, 9.874], [0.65, 2.63, 10.819], [8.873, 7.211, 5.447], [7.969, 4.474, 8.441], [9.904, 9.843, 5.435], [2.728, 4.519, 6.648], [6.92, 3.632, 18.475], [0.227, 0.651, 5.976], [0.451, 7.987, 6.816], [4.494, 1.259, 5.512], [8.112, 4.579, 10.041], [9.009, 10.348, 9.761], [0.947, 4.159, 10.412], [2.69, 8.284, 9.492], [1.454, 1.646, 9.836], [7.933, 7.307, 14.381], [8.563, 2.838, 6.053], [1.67, 7.714, 10.646], [8.208, 5.837, 6.023], [7.167, 1.77, 9.999], [2.876, 1.287, 7.6], [4.794, 3.009, 11.695], [8.455, 3.114, 7.667], [5.592, 3.574, 5.919], [3.801, 6.011, 12.271], [9.53, 8.482, 6.262], [0.432, 0.506, 7.591], [6.58, 5.996, 5.976], [1.726, 0.815, 5.314], [0.479, 5.96, 13.07], [4.114, 5.325, 6.91], [0.811, 6.047, 8.602], [7.326, 1.817, 5.638], [8.348, 7.926, 11.499], [8.281, 3.837, 14.809], [4.634, 1.408, 11.601], [7.052, 10.287, 12.781], [1.43, 6.865, 7.35], [6.456, 9.368, 15.63], [1.761, 5.754, 6.199], [7.175, 5.228, 11.198], [3.22, 5.434, 9.831], [8.563, 4.352, 5.367], [8.109, 6.367, 11.92], [5.712, 1.647, 7.751], [5.604, 2.83, 14.699], [5.797, 2.002, 6.18], [9.597, 2.311, 10.663], [2.737, 7.598, 7.981], [9.898, 2.016, 5.672], [8.679, 3.278, 22.722], [10.153, 10.277, 24.106], [7.533, 8.677, 16.601], [10.155, 3.278, 24.106], [2.316, 8.527, 23.003], [10.187, 8.662, 19.754], [0.949, 5.026, 24.474], [3.429, 6.777, 22.718], [1.346, 4.555, 16.532], [6.15, 6.779, 22.524], [9.008, 1.529, 24.535], [3.756, 5.028, 24.532], [8.677, 6.781, 22.722], [4.128, 7.843, 17.738], [3.448, 7.205, 19.54], [4.816, 6.475, 16.058], [0.948, 8.528, 24.477], [1.982, 5.595, 20.314], [6.149, 10.278, 22.525], [3.317, 1.706, 19.28], [7.653, 10.335, 18.865], [0.968, 4.63, 18.59], [0.902, 3.277, 22.518], [6.197, 1.527, 24.481], [3.431, 3.278, 22.718], [9.008, 8.53, 24.535], [4.903, 3.276, 24.108], [2.364, 10.288, 18.763], [7.566, 1.529, 23.01], [3.755, 1.528, 24.532], [4.372, 4.133, 16.595], [7.466, 8.561, 20.917], [7.568, 5.028, 23.008], [6.86, 5.314, 16.549], [1.147, 6.545, 16.197], [6.302, 10.175, 20.354], [0.9, 10.276, 22.519], [4.824, 5.841, 19.688], [0.9, 6.778, 22.52], [9.009, 5.03, 24.534], [3.984, 9.902, 17.373], [7.564, 8.529, 23.012], [2.318, 5.026, 23.003], [2.23, 1.322, 20.898], [8.368, 5.199, 17.982], [1.034, 10.262, 20.246], [7.686, 1.961, 16.691], [4.9, 10.277, 24.109], [4.965, 8.377, 20.307], [9.911, 9.981, 17.156], [5.62, 10.524, 16.426], [2.395, 2.804, 16.209], [2.317, 1.528, 23.002], [10.153, 6.778, 24.106], [7.129, 1.52, 20.872], [6.197, 5.027, 24.479], [9.858, 5.653, 19.52], [4.9, 6.776, 24.109], [6.152, 3.277, 22.524], [6.379, 3.3, 20.404], [5.307, 8.243, 15.349], [5.656, 5.677, 14.417], [3.755, 8.528, 24.53], [2.097, 8.35, 20.802], [0.948, 1.528, 24.474], [0.684, 1.703, 16.643], [7.633, 6.94, 18.776], [7.308, 5.05, 20.9], [6.398, 6.848, 20.398], [3.428, 10.278, 22.719], [8.677, 10.279, 22.722], [6.196, 8.528, 24.484], [1.169, 7.62, 12.742], [3.203, 1.146, 12.306], [9.558, 6.014, 16.589], [9.543, 1.521, 17.779], [3.687, 1.556, 17.115], [0.734, 10.155, 15.33], [4.551, 2.96, 20.079], [9.86, 0.275, 14.421], [3.034, 3.456, 13.964], [8.242, 0.698, 12.177], [10.211, 1.022, 19.537], [9.727, 3.579, 18.143], [7.131, 8.843, 12.045], [8.607, 8.803, 18.231], [0.425, 6.966, 20.512], [1.035, 2.497, 12.388], [0.464, 7.956, 14.929], [2.969, 6.474, 15.425], [7.978, 5.558, 14.45], [5.663, 0.515, 12.454], [6.054, 2.983, 16.522], [4.752, 4.378, 13.131], [7.15, 10.066, 14.362], [4.863, 0.281, 19.104], [2.332, 9.521, 16.165], [1.694, 9.356, 13.126], [2.15, 3.094, 18.443], [1.526, 6.746, 18.164]]}, "run_times": ["melt and quench of 2 cells with the learned potential PET-MAD, 64 runs (172 atoms): 4,223 to 6,069 s each on 4 vCPUs (AMD EPYC).", "r²SCAN relaxation, 127 runs (172 atoms): 439 to 5,403 s each on 16 vCPUs (AMD EPYC, Intel Xeon).", "HSE06 single point, 4 runs (172 atoms): 706 to 1,193 s each on 16 vCPUs (AMD EPYC, Intel Xeon)."]}